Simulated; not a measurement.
{"formula": "MgZrN2", "space_group": "Pnma", "property": "band gap under pressure", "method": {"name": "r²SCAN, from cells of slightly less and more volume with the shape and atoms relaxed, at 0 K", "program": "dft", "known_error": "In our tests of r²SCAN on nine mostly stiff crystals without moments, the gap's dE/d ln V was on average 1.0 eV from the measured one and its dE/dP 7 meV per GPa, though a soft crystal's error per GPa can be many times that."}, "notes": ["The remaining notes are on the crystal's structure and ground state.", "The gap in r²SCAN is typically 20 to 30% too narrow, by our tests."], "caution": "Some of these results are doubtful; see the notes after them.", "structure": {"cell": {"a": 6.426, "b": 4.468, "c": 7.4}, "sites": [["Mg", "4c", 0.0786, 0.25, 0.119], ["Zr", "4c", 0.0893, 0.25, 0.6308], ["N", "4c", 0.4172, 0.25, 0.6302], ["N", "4c", 0.4194, 0.25, 0.1154]], "relaxed_in": "r²SCAN", "starting_structure": "a calculated one from the Materials Project"}, "values": {"gap_slope_with_pressure_meV_per_GPa": -7.3, "gap_slope_with_log_volume_eV": 1.15, "least_direct_gap_slope_with_log_volume_eV": 0.71, "hydrostatic_bulk_modulus_GPa": 159}, "ground_state": {"method": "r²SCAN", "program": "dft", "energy_above_hull_meV_per_atom": 41, "band_gap_eV": 1.79, "magnetic_order": "none"}, "notes_on_the_results": {"notes": ["With 2% less and more volume (steps of 0.02 in ln V), and the shape and atoms relaxed, the pressure changes by +3.31 and −3.04 GPa, which is a bulk modulus of 159 GPa. Each 1% of volume changes a by 0.35%, b by 0.24% and c by 0.41%.", "The r²SCAN gap changes by −24 meV when squeezed and by +22 meV when stretched, so dE/d ln V is 1.15 eV and dE/dP is −7.3 meV per GPa.", "The least direct gap changes by −16 meV when squeezed and by +13 meV when stretched, so its dE/d ln V is 0.71 eV and its dE/dP is −4.5 meV per GPa.", "A slope of under 1 eV in the volume is within the method's error, so even its sign is unsure.", "The remaining notes are on the crystal's structure and ground state.", "The crystal lies 41 meV per atom above another structure of this formula, one from the Materials Project in space group I4_1/amd."]}, "run_times": {"this_property": ["r²SCAN relaxation in a fixed cell, 8 runs (16 atoms, 200 k-points): from 10 s (3 steps) to 19 s (4 steps) on 16 vCPUs (AMD EPYC), summing to 1.9 min.", "r²SCAN single point with band energies, 2 runs (16 atoms, 54 k-points, bands at 57 k-points): 13 to 14 s each on 4 vCPUs (AMD EPYC).", "r²SCAN single point with band energies (16 atoms, 54 k-points, bands at 57 k-points): 5 s on 16 vCPUs (AMD EPYC).", "Together these used 33 vCPU-minutes."]}}